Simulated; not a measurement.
{"formula": "TlVCl3", "space_group": "P6_3/mmc", "property": "relaxed structure and formation energy", "method": {"name": "r²SCAN+U+rVV10 (U = 1 eV on V)", "program": "our DFT code", "known_error": "On oxides and halides with a U in our tests, it missed measured formation enthalpies by 0.03 eV per atom and volumes by 2% on average. Its competing phases and elements may have used any of our builds. Put on one zero, their energies agreed within 0.13 meV per atom in nine of ten, but about one magnetic run in fifty ended in another state."}, "notes": ["A learned potential took the relaxation's first steps, and DFT finished it. No distortion of lower symmetry was looked for, except any that an order of spins or orbitals brings, so the crystal may be unstable against one.", "The values with spin–orbit coupling rest on a further run, with no atom moved and the spins started along c. All the others leave it out. In our tests on six compounds, our DFT code and VASP differed by 0.01 eV per atom on average in the coupling's effect on the formation energy.", "The hull is built from a list of measured and predicted phases of these elements, in the same method. Most of those were relaxed by a learned potential and then loosely by DFT, which in a few left the potential's cell as it was.", "The energies of the metals with a U, and of O₂, F₂ and Cl₂, each have a shift that is fitted to measured formation enthalpies.", "The formation energy is relative to hcp Tl, V's fitted energy and Cl₂'s fitted energy.", "The relaxed crystal is itself among the listed phases, one from the Materials Project.", "Its gap is called direct or indirect in the zone of the magnetic cell, which is twice as large as the crystal's primitive cell and folds its bands.", "In our tests on five chlorides and bromides, the gap in r²SCAN with a U was up to 1.5 eV too narrow.", "With spin–orbit coupling a gap in r²SCAN+U+rVV10 is usually too narrow, so it needn't be nearer the real one than the gap without.", "r²SCAN+U+rVV10 can choose the wrong magnetic order, or give one to a crystal that really has none."], "structure": {"cell": {"a": 6.887, "c": 5.932}, "sites": [["Tl", "2c", "1/3", "2/3", 0.25], ["V", "2a", 0, 0, 0], ["Cl", "6h", 0.8341, 0.6682, 0.25]], "relaxed_in": "r²SCAN+U+rVV10 (U = 1 eV on V)", "before_relaxation": {"source": "a calculated one from the Materials Project", "space_group": "P6_3/mmc", "cell": {"a": 6.922, "c": 6.155}, "sites": [["Tl", "2c", "1/3", "2/3", 0.25], ["V", "2a", 0, 0, 0], ["Cl", "6h", 0.8373, 0.6746, 0.25]]}}, "values": {"formation_energy_eV_per_atom": -1.456, "energy_above_hull_meV_per_atom": 0, "band_gap_eV": 2.79, "gap_is_direct": true, "least_direct_gap_eV": 2.79, "density_g_per_cm3": 4.93, "volume_Å3_per_atom": 24.36, "magnetic_order": "antiferromagnetic", "kind_of_order_is_decided_in_this_method": true, "net_moment_μB_per_formula_unit": 0.0, "formation_energy_with_spin_orbit_eV_per_atom": -1.417, "band_gap_with_spin_orbit_eV": 2.29, "dimensions_of_bonding": 3, "is_polar": false, "nearest_neighbours_Å": {"V–Cl": 2.47, "Tl–Cl": 3.44}, "neighbours": {"Tl": "12 Cl (6 at 3.44 and 6 at 3.58 Å) [TlCl₁₂ anticuboctahedron]", "V": "6 Cl at 2.47 Å and 2 V at 2.97 Å [VCl₆ octahedron]", "Cl": "2 V at 2.47 Å (74° apart) and 4 Tl (2 at 3.44 and 2 at 3.58 Å)"}, "lowest_mixture_of_other_formulas": [{"formula": "Tl4VCl6", "space_group": "P4/mnc", "share_of_atoms": 0.55, "formation_energy_eV_per_atom": -1.289, "structure_is_from": "Alexandria"}, {"formula": "VCl2", "space_group": "P-3m1", "share_of_atoms": 0.45, "formation_energy_eV_per_atom": -1.623, "structure_is_from": "the Materials Project"}], "energy_above_that_mixture_meV_per_atom": -17}, "notes_on_the_results": {"notes": ["Through its 12 Cl, Tl shares faces with 8 Tl and 6 V, and corners with 6 Tl and 6 V. Through its 6 Cl, V shares faces with 6 Tl and 2 V, and corners with 6 Tl.", "Another structure of this formula, one built by analogy with a form of TlMnCl₃, in space group Pnma, lies 3 meV per atom below the crystal, which counts as a tie, and has nearly the same volume.", "Occupations of the d shells' natural orbitals, out of 1 for each spin, with U = 1 eV on V: V, majority 0.99 × 2, 0.95, 0.17 × 2 and minority 0.14 × 2, 0.07, 0.04 × 2."]}, "run_times": {"relaxation_and_ground_state": ["Our DFT code, r²SCAN+U+rVV10 single point, 5 runs (spin-polarised): from 6 s (10 atoms, 36 k-points, light settings) to 16 s (10 atoms, 4×4×4 k-mesh) on 4 vCPUs (Intel Xeon), summing to 52 s.", "Our DFT code, r²SCAN+U+rVV10 single point, 3 runs (20 atoms, 32 k-points, spin-polarised, light settings): 5 to 9 s each on 16 vCPUs (AMD EPYC), summing to 20 s.", "Our DFT code, r²SCAN+U+rVV10 relaxation, 4 runs (spin-polarised): from 7 s (10 atoms, 4×4×4 k-mesh, 6 steps) to 62 s (20 atoms, 80 k-points, 2 steps) on 16 vCPUs, summing to 86 s.", "Our DFT code, r²SCAN+U+rVV10 single point (10 atoms, 36 k-points, light settings): 19 s on 4 vCPUs (Intel Xeon).", "Our DFT code, r²SCAN+U+rVV10 single point with band energies, 4 runs (20 atoms, spin-polarised): from 14 s (80 k-points, bands at 33 k-points) to 53 s (80 k-points, bands at 58 k-points) on 16 vCPUs, summing to 1.9 min.", "Our DFT code, r²SCAN+U+rVV10+SOC single point with band energies, 2 runs (20 atoms, 18 k-points): 23 s (bands at 12 k-points) and 25 s (with a search for the band edges over many further k-points) on 16 vCPUs (AMD EPYC).", "Together these used 75 vCPU-minutes."]}}